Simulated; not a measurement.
{"formula": "CaCrC", "space_group": "P4/nmm", "property": "magnetic ground state among collinear orders", "method": {"name": "r²SCAN+rVV10", "program": "dft", "known_error": "On metals of V to Ni other than oxides and halides in our tests, it told rightly whether a magnet has a net moment or is an antiferromagnet in 82 of 96, made strong magnets' net moments 14% too large on average, and gave moments to 13 of 22 that have no magnetic order. Its competing phases and elements may have used any of our builds. Put on one zero, their energies agreed within 0.13 meV per atom in nine of ten, but about one magnetic run in fifty ended in another state."}, "notes": ["The moments are spins alone, and a site's is that within a sphere whose radius is about 0.4 of its atom's shortest bond.", "r²SCAN puts the magnetic metals Cr, Fe and Co too low in energy beside many of their compounds, so one that has been made can seem unstable, most of all where that element is among its competing phases.", "Plain r²SCAN's moments in the antiferromagnetic metals that we tested were about right where the measured ones are large, but 1 to 2 μB too high where those are about 2 μB or less. Plain r²SCAN also gives moments, small or large, to many metals that have no magnetic order."], "caution": "Some of these results are doubtful; see the notes after them.", "structure": {"origin_choice": 2, "cell": {"a": 3.35, "c": 8.635}, "sites": [["Ca", "2c", 0.25, 0.25, 0.2967], ["Cr", "2a", 0.75, 0.25, 0], ["C", "2c", 0.25, 0.25, 0.8607]], "relaxed_in": "r²SCAN+rVV10", "starting_structure": "a calculated one from the Alexandria database"}, "values": {"magnetic_order": "antiferromagnetic", "kind_of_order_is_decided_in_this_method": true, "net_moment_μB_per_formula_unit": 0.0, "site_moments_μB": {"Cr": [0.99, -0.99]}, "list_of_orders": [{"order": "the ground state's order (spins opposed in all of the Cr–Cr pairs at 2.37 Å and all at 8.56 Å)", "energy_meV_per_magnetic_atom": -48}, {"order": "spins opposed in all of the Cr–Cr pairs at 2.37 Å and half at 8.56 Å", "energy_meV_per_magnetic_atom": -45}, {"order": "spins opposed in all of the Cr–Cr pairs at 2.37 Å and none at 8.56 Å", "energy_meV_per_magnetic_atom": -43}, {"order": "spins opposed in none of the Cr–Cr pairs at 2.37 Å and all at 8.56 Å (0.5 μB on Cr)", "energy_meV_per_magnetic_atom": -5.3}, {"order": "parallel spins (0.5 μB on Cr)", "energy_meV_per_magnetic_atom": 0}]}, "ground_state": {"method": "r²SCAN+rVV10", "program": "dft", "energy_above_hull_meV_per_atom": 125}, "notes_on_the_results": {"notes": ["By their coarse meshes of k-points, the list's energies can be several meV off.", "Spins are opposed in all of the Cr–Cr pairs at 2.37 Å and in none at 3.35 Å.", "This is the lowest state found from 18 collinear starts. The list's distances and energies, per Cr, are from rougher runs with fewer k-points, on the structure relaxed from parallel spins. With the two compared states relaxed and with the full k-points, this state lies 48 meV per Cr below parallel spins. The list leaves out further states, from +0.2 up."]}}